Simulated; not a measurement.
{"formula": "InGaN2", "space_group": "Pmc2_1", "property": "self-trapping of a carrier as a small polaron", "of": {"carrier": "electron"}, "method": {"name": "r²SCAN supercell at one k-point, searched from several distortions in PBEsol, with the carrier's self-interaction avoided by taking its energy from an orbital of the distorted, neutral cell and its forces from a run with a twentieth of it", "program": "VASP 6.6.1, with our DFT code for the permittivities", "known_error": "In 34 cases in oxides and halides, of which only three were free holes, it agreed with measurement on whether a carrier traps itself."}, "notes": ["A starting distortion around a single atom was calculated for In and Ga, and for no other element."], "structure": {"cell": {"a": 3.344, "b": 5.855, "c": 5.452}, "sites": [["In", "2a", 0, 0.1736, 0], ["Ga", "2b", 0.5, 0.3394, 0.499], ["N", "2a", 0, 0.1838, 0.6014], ["N", "2b", 0.5, 0.3573, 0.1423]], "relaxed_in": "r²SCAN", "starting_structure": "an ordered model of a disordered alloy, made by putting other elements into a structure from the Materials Project or the Crystallography Open Database and relaxing it with the learned potential PET-OMat"}, "values": {"trapping_energy_eV": 0.0}, "ground_state": {"method": "r²SCAN", "program": "our DFT code", "energy_above_hull_meV_per_atom": 33, "magnetic_order": "none"}, "notes_on_the_results": {"notes": ["The supercell has 64 atoms, and its images lie 10.4 Å apart. In that cell, at one mean-value k-point, away from Γ, VASP relaxed three starting distortions with PBEsol, in which none bound the electron, and then the likeliest of them with r²SCAN. In r²SCAN, at that k-point, the undistorted cell's lowest empty orbital is 65% on N, 18% on In and 18% on Ga, counting only what lies within spheres about the atoms, which would miss much of it if it is s-like.", "No self-trapped electron was found. From the likeliest starting structure it spread too far to count as localised in both functionals, even when the forces that it exerts on the atoms were artificially increased. So the trapping energy is given as 0. A large polaron, wider than the cell, isn't ruled out.", "The remaining notes are on the crystal's structure and ground state.", "At its size, the gap in r²SCAN is typically 20 to 40% too narrow, by our tests, and can be under half the real one."]}, "run_times": {"this_property": ["Our DFT code, r²SCAN single point (8 atoms, 90 k-points): 5 s on 4 vCPUs (AMD EPYC).", "Our DFT code, r²SCAN DFPT Γ-point phonons, permittivity and Born charges with their ground state (8 atoms, 224 k-points, further k-points of its own for the field's response): 33 s on 16 vCPUs (AMD EPYC)."]}}